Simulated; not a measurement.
{"material": "amorphous SiO₂/largely crystalline HfO₂ with an oxide layer of 75% Zr and 25% Ga", "family": "dipole layers between amorphous silica and largely crystalline hafnia", "design": {"dopant": "Ga", "codopant": "Zr", "share": 75}, "added_cations_1e14_per_cm2": {"Ga": 1.81, "Zr": 5.44}, "method": "Learned potentials made this structure. NEP89 quenched the two films, and PET-MAD relaxed them, and then, with every mass set to 25 u, melted the middle of the stack at 5000 K, held it at 3200 K for 4.5 ps, cooled it to 1400 K in 9 ps and then to 100 K, and relaxed it. r²SCAN at 500 eV (PAW, Γ point, dipole correction) then relaxed it for up to 12 steps, towards 0.12 eV/Å. Atoms tagged 0 stayed where the potentials put them, and those tagged 2 moved as one body. The undoped stacks' and crystalline oxides' values were calculated beforehand in the DFT code, with the same PAW files. A threshold shift is the vacuum step of a blank, which is the same stack with a layer of HfO₂, less this stack's.", "check_against_measurements": "This method missed its check: for six elements, differences between mean shifts were 0.32 V off, where 0.25 was allowed and predicting no change gives 0.44. That supports a large change's direction, and not its size. The other quantities are unchecked. No measured shift was compared for Ga. No measured shift was compared for Zr.", "limits": "There is no silicon channel, gate metal or fixed charge, and the layer was put at the interface by hand. The potentials have no explicit long-range electrostatics. PET-MAD's energies favour large dipoles more than r²SCAN's do, so it probably exaggerates differences between layers. The slab's free faces can set its gap. The melt's height is fixed by an assumed volume for each oxide, which the added thickness mostly repeats.", "note": "This is one small glass. Its step scatters from glass to glass by 0.6 to 1.2 V, depending on the layer, so only the mean of many is a prediction. A state's shares are as the DFT code divides it among the atoms, and another division would give other shares.", "zero_of_the_shifts": "The blank only adds HfO₂ to HfO₂, which should shift nothing, yet its vacuum step lies 0.26 ± 0.05 V from that of the stack with no layer, for an unknown cause. So the zero of these shifts is unsure by about that much, and those from the blank were mostly more negative than the measured ones. This layer's mean shift is negative from the blank and positive from the stack with no layer, so the calculation doesn't show which way it moves a threshold.", "threshold_shift_of_all_cells_V": {"mean": -0.152, "standard_error": 0.068, "cells": 128, "mean_from_the_stack_with_no_layer": 0.113}, "r2SCAN": {"vacuum_step_hafnia_less_silica_eV": -1.351, "slab_gap_eV": 4.25, "highest_filled_state_shares": {"Si": 0.0, "O": 0.95, "Hf": 0.04, "Zr": 0.0, "Ga": 0.0}, "lowest_empty_state_shares": {"Si": 0.0, "O": 0.42, "Hf": 0.23, "Zr": 0.26, "Ga": 0.09}, "threshold_shift_V": -0.481, "largest_force_left_eV_per_angstrom": 0.083, "dopants": {"Ga": {"effective_coordination_number": 4.32, "oxygen_bond_angstrom": 1.868, "share_of_its_oxygens_on_Si": 0.33, "share_of_its_oxygens_on_Hf": 0.56}, "Zr": {"effective_coordination_number": 5.0, "oxygen_bond_angstrom": 2.066, "share_of_its_oxygens_on_Si": 0.43, "share_of_its_oxygens_on_Hf": 0.38}}, "Si_O_Si_bridges": 40, "oxygens_on_one_Si": 16, "O_O_bonds": 0}, "structure_from_the_learned_potentials": {"cell_angstrom": [10.5, 10.5, 29.0], "elements": "Si O O O O Si O Si O O O O O O O O Si O O O O Si Si O Si Si Si Si O O O O O O O O O Si O O O Si Si O O O Si O Si Si Si Si O O Si O O O O O O O Si Si O O Si Si O Si O O Hf O O O Hf O O Hf O Hf Hf Hf O O O Hf Hf Hf O O O O O O O O O O O Hf O Hf Hf O O O Hf Hf O Hf O Hf O O O O O Hf Hf O O O O O Hf O O O O Hf Hf O Hf O O O O O O O Hf Hf Zr Zr Ga O O Zr Zr Ga O O O O O O O O Zr O Zr O O O O", "tags": "11111001100110100000000001110111011111111100100110011011011010110000000121211111112121121212121212212222112111111121222221222111221221112222122211111111111111111111111", "positions_angstrom": [[2.563, 0.279, 10.976], [6.081, 6.469, 11.697], [8.007, 10.335, 13.058], [3.209, 7.379, 11.062], [4.036, 0.203, 10.262], [8.188, 0.898, 6.74], [1.486, 5.811, 5.091], [6.438, 0.376, 12.81], [0.495, 7.208, 11.104], [5.612, 6.841, 7.087], [10.018, 4.666, 8.35], [7.251, 4.1, 11.284], [1.69, 1.671, 11.313], [2.063, 1.444, 7.711], [8.578, 9.287, 10.417], [3.98, 1.221, 5.762], [5.26, 0.381, 6.333], [0.76, 6.857, 7.406], [5.217, 0.581, 7.933], [10.128, 4.132, 5.844], [8.543, 2.496, 7.066], [6.962, 6.324, 7.886], [1.515, 7.2, 6.0], [6.756, 0.891, 5.928], [4.861, 9.972, 9.042], [1.926, 6.403, 11.019], [0.052, 1.51, 11.08], [7.844, 2.799, 12.026], [9.312, 0.175, 5.766], [6.062, 1.029, 14.246], [8.479, 6.358, 10.608], [9.553, 5.604, 12.811], [3.102, 7.544, 6.214], [10.246, 0.077, 11.82], [6.771, 1.572, 11.722], [6.03, 6.06, 19.972], [6.211, 9.358, 9.656], [0.818, 2.178, 15.064], [1.652, 10.185, 9.769], [10.383, 1.524, 9.436], [6.467, 5.555, 9.222], [5.703, 3.732, 16.562], [1.259, 4.335, 5.804], [4.125, 8.691, 8.348], [1.756, 5.629, 9.602], [7.865, 5.227, 7.02], [2.407, 1.551, 6.08], [9.138, 8.095, 12.603], [9.57, 6.793, 11.689], [0.943, 5.465, 8.227], [9.067, 4.085, 7.099], [7.704, 9.171, 9.056], [4.675, 2.513, 16.598], [0.387, 9.993, 7.63], [8.977, 9.599, 11.96], [7.97, 2.956, 13.623], [1.448, 0.438, 5.385], [9.387, 2.537, 11.511], [0.283, 6.01, 14.972], [7.754, 7.709, 8.319], [1.246, 0.892, 14.171], [8.077, 10.421, 8.085], [7.033, 5.597, 10.737], [2.343, 10.253, 14.009], [0.643, 8.482, 5.447], [5.111, 9.277, 6.008], [0.287, 9.986, 6.007], [4.492, 8.036, 6.892], [2.027, 2.975, 5.347], [0.948, 0.635, 8.631], [1.867, 4.512, 7.307], [2.719, 10.012, 12.414], [8.464, 9.69, 22.371], [8.797, 2.653, 20.3], [4.584, 9.684, 23.857], [6.328, 0.9, 18.264], [10.273, 0.991, 19.805], [9.873, 1.724, 15.668], [6.017, 9.48, 19.797], [2.267, 6.176, 18.504], [6.135, 4.296, 18.096], [4.943, 7.778, 19.765], [0.63, 0.929, 23.468], [2.265, 9.662, 18.678], [7.349, 0.942, 22.088], [8.736, 6.293, 20.136], [8.329, 8.258, 18.273], [5.881, 0.936, 23.481], [7.498, 6.035, 18.462], [3.222, 6.174, 22.377], [3.484, 4.515, 18.261], [1.775, 9.676, 23.895], [0.852, 8.122, 17.9], [4.584, 6.178, 23.858], [6.051, 2.664, 20.046], [1.776, 6.174, 23.895], [3.448, 7.946, 18.442], [7.029, 6.19, 23.909], [1.779, 2.675, 23.894], [0.737, 6.365, 19.877], [4.634, 4.434, 21.893], [0.632, 7.927, 23.472], [4.63, 0.932, 21.896], [0.631, 4.427, 23.471], [2.118, 2.86, 18.187], [0.972, 4.579, 18.125], [4.587, 2.686, 23.85], [7.323, 10.411, 16.148], [7.556, 2.597, 18.673], [9.983, 8.027, 19.715], [8.829, 0.952, 18.39], [4.852, 0.873, 19.722], [1.711, 8.872, 14.595], [10.172, 4.508, 19.758], [9.877, 0.941, 21.884], [3.508, 2.554, 19.999], [9.881, 7.935, 21.888], [4.634, 7.926, 21.899], [9.834, 9.69, 23.842], [5.881, 4.436, 23.483], [8.467, 6.19, 22.376], [3.589, 0.166, 14.914], [7.352, 7.938, 22.091], [7.03, 2.688, 23.903], [7.027, 9.688, 23.9], [8.777, 9.735, 20.306], [4.805, 4.336, 19.792], [3.486, 9.767, 20.293], [2.103, 0.927, 22.08], [9.835, 6.185, 23.85], [0.783, 2.8, 19.852], [8.465, 2.691, 22.372], [3.22, 9.678, 22.378], [8.683, 4.326, 18.433], [4.736, 7.796, 12.25], [8.148, 6.082, 16.532], [9.879, 4.438, 21.887], [2.108, 7.925, 22.087], [7.352, 4.443, 22.092], [2.104, 4.426, 22.082], [1.265, 0.901, 18.347], [9.837, 2.686, 23.844], [5.883, 7.934, 23.486], [3.22, 2.678, 22.373], [8.029, 1.614, 15.12], [5.063, 0.459, 16.169], [0.758, 4.971, 13.489], [4.1, 7.226, 13.961], [2.605, 6.617, 16.432], [4.539, 6.913, 15.83], [8.654, 6.438, 14.675], [7.59, 10.011, 18.884], [6.877, 7.371, 14.646], [5.321, 5.022, 15.706], [5.563, 9.611, 12.395], [3.812, 0.369, 17.984], [9.336, 8.158, 15.495], [1.803, 2.6, 16.259], [0.595, 3.304, 13.956], [5.969, 7.203, 17.679], [0.84, 7.693, 15.84], [0.76, 9.604, 20.059], [7.258, 8.412, 16.333], [1.987, 5.39, 12.272], [5.2, 8.903, 16.099], [3.482, 6.115, 20.24], [7.183, 2.93, 16.393]]}, "structure_after_r2SCAN": {"cell_angstrom": [10.5, 10.5, 29.0], "elements": "Si O O O O Si O Si O O O O O O O O Si O O O O Si Si O Si Si Si Si O O O O O O O O O Si O O O Si Si O O O Si O Si Si Si Si O O Si O O O O O O O Si Si O O Si Si O Si O O Hf O O O Hf O O Hf O Hf Hf Hf O O O Hf Hf Hf O O O O O O O O O O O Hf O Hf Hf O O O Hf Hf O Hf O Hf O O O O O Hf Hf O O O O O Hf O O O O Hf Hf O Hf O O O O O O O Hf Hf Zr Zr Ga O O Zr Zr Ga O O O O O O O O Zr O Zr O O O O", "tags": "11111001100110100000000001110111011111111100100110011011011010110000000121211111112121121212121212212222112111111121222221222111221221112222122211111111111111111111111", "positions_angstrom": [[2.592, 0.3, 10.966], [6.231, 6.638, 11.662], [8.095, 10.354, 13.057], [3.325, 7.429, 11.005], [4.058, 0.221, 10.249], [8.188, 0.898, 6.74], [1.486, 5.811, 5.091], [6.559, 0.474, 12.831], [0.629, 7.282, 11.118], [5.612, 6.841, 7.087], [10.018, 4.666, 8.35], [7.349, 4.219, 11.381], [1.747, 1.703, 11.284], [2.063, 1.444, 7.711], [8.592, 9.307, 10.416], [3.98, 1.221, 5.762], [5.26, 0.381, 6.333], [0.76, 6.857, 7.406], [5.217, 0.581, 7.933], [10.128, 4.132, 5.844], [8.543, 2.496, 7.066], [6.962, 6.324, 7.886], [1.515, 7.2, 6.0], [6.756, 0.891, 5.928], [4.861, 9.972, 9.042], [2.042, 6.452, 10.977], [0.108, 1.561, 11.071], [7.973, 2.903, 12.069], [9.312, 0.175, 5.766], [6.236, 1.128, 14.277], [8.618, 6.397, 10.595], [9.719, 5.645, 12.802], [3.102, 7.544, 6.214], [10.292, 0.128, 11.8], [6.911, 1.672, 11.754], [6.328, 6.091, 19.976], [6.212, 9.351, 9.658], [1.031, 2.234, 15.081], [1.672, 10.195, 9.768], [10.396, 1.537, 9.433], [6.542, 5.565, 9.252], [5.95, 3.771, 16.58], [1.259, 4.335, 5.804], [4.125, 8.691, 8.348], [1.782, 5.657, 9.584], [7.865, 5.227, 7.02], [2.407, 1.551, 6.08], [9.247, 8.131, 12.59], [9.705, 6.834, 11.681], [0.943, 5.465, 8.227], [9.067, 4.085, 7.099], [7.71, 9.172, 9.059], [4.917, 2.552, 16.645], [0.387, 9.993, 7.63], [9.042, 9.625, 11.942], [8.156, 3.021, 13.66], [1.448, 0.438, 5.385], [9.5, 2.641, 11.509], [0.514, 6.095, 14.932], [7.754, 7.709, 8.319], [1.442, 0.96, 14.163], [8.077, 10.421, 8.085], [7.151, 5.684, 10.749], [2.523, 10.307, 14.011], [0.643, 8.482, 5.447], [5.111, 9.277, 6.008], [0.287, 9.986, 6.007], [4.492, 8.036, 6.892], [2.027, 2.975, 5.347], [0.948, 0.635, 8.631], [1.867, 4.512, 7.307], [2.802, 10.038, 12.399], [8.788, 9.698, 22.378], [9.102, 2.666, 20.298], [4.907, 9.691, 23.864], [6.616, 0.906, 18.29], [10.566, 1.007, 19.81], [10.089, 1.778, 15.684], [6.308, 9.485, 19.81], [2.551, 6.178, 18.499], [6.4, 4.337, 18.103], [5.222, 7.798, 19.763], [0.953, 0.937, 23.475], [2.542, 9.674, 18.698], [7.672, 0.949, 22.095], [9.041, 6.316, 20.127], [8.587, 8.287, 18.27], [6.204, 0.944, 23.488], [7.776, 6.062, 18.453], [3.545, 6.182, 22.384], [3.761, 4.53, 18.273], [2.098, 9.684, 23.902], [1.096, 8.153, 17.921], [4.907, 6.186, 23.866], [6.345, 2.694, 20.05], [2.099, 6.182, 23.903], [3.71, 7.961, 18.455], [7.352, 6.198, 23.916], [2.102, 2.683, 23.902], [1.038, 6.377, 19.879], [4.957, 4.442, 21.9], [0.955, 7.935, 23.479], [4.953, 0.939, 21.903], [0.954, 4.434, 23.478], [2.406, 2.863, 18.19], [1.25, 4.587, 18.121], [4.91, 2.694, 23.857], [7.542, 10.453, 16.116], [7.838, 2.615, 18.683], [10.285, 8.037, 19.72], [9.112, 0.963, 18.402], [5.137, 0.891, 19.726], [1.914, 8.931, 14.617], [10.462, 4.522, 19.754], [10.2, 0.949, 21.891], [3.806, 2.565, 20.01], [10.204, 7.943, 21.895], [4.957, 7.934, 21.906], [10.157, 9.698, 23.849], [6.204, 4.444, 23.49], [8.79, 6.198, 22.384], [3.801, 0.212, 14.876], [7.675, 7.946, 22.098], [7.353, 2.695, 23.91], [7.35, 9.695, 23.908], [9.082, 9.744, 20.314], [5.094, 4.366, 19.798], [3.788, 9.78, 20.295], [2.426, 0.934, 22.087], [10.158, 6.192, 23.857], [1.082, 2.814, 19.85], [8.788, 2.698, 22.38], [3.543, 9.685, 22.385], [8.953, 4.346, 18.448], [4.847, 7.921, 12.185], [8.424, 6.095, 16.529], [10.202, 4.446, 21.894], [2.43, 7.933, 22.094], [7.675, 4.451, 22.1], [2.426, 4.434, 22.089], [1.539, 0.909, 18.357], [10.16, 2.694, 23.851], [6.206, 7.942, 23.493], [3.543, 2.686, 22.38], [8.246, 1.655, 15.133], [5.266, 0.496, 16.156], [0.943, 5.028, 13.466], [4.335, 7.316, 13.922], [2.858, 6.667, 16.428], [4.798, 6.959, 15.786], [8.88, 6.495, 14.675], [7.882, 10.028, 18.911], [7.081, 7.4, 14.702], [5.557, 5.054, 15.717], [5.638, 9.749, 12.399], [4.073, 0.404, 17.995], [9.557, 8.204, 15.511], [2.044, 2.604, 16.27], [0.813, 3.381, 13.998], [6.227, 7.222, 17.663], [1.075, 7.738, 15.863], [1.062, 9.616, 20.083], [7.488, 8.457, 16.352], [2.14, 5.431, 12.218], [5.415, 8.951, 16.126], [3.782, 6.131, 20.241], [7.424, 2.962, 16.417]]}, "run_times": ["melt and quench of 2 cells with the learned potential PET-MAD, 64 runs (167 atoms): 3,161 to 8,061 s each on 4 vCPUs (AMD EPYC).", "r²SCAN relaxation, 128 runs (167 atoms): 102 to 1,540 s each on 16 vCPUs (AMD EPYC, Intel Xeon).", "HSE06 single point, 4 runs (167 atoms): 429 to 644 s each on 16 vCPUs (AMD EPYC)."]}